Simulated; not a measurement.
{"formula": "Ni5Ga3", "space_group": "Cmmm", "property": "phonon-limited electrical resistivity", "method": {"name": "Harmonic phonons and their coupling to the electrons by linear response in r²SCAN, without spin–orbit coupling, and then the Boltzmann equation, whose result our own script scales to the converged plasma energy", "program": "dft", "known_error": "In our tests it gave 0.35 to 1.6 times the measured resistivities of 37 compounds, and typically 0.85 times."}, "notes": ["The mesh of phonons stands for a supercell 11 Å wide. The electrons' smearing of 0.4 eV, with which the phonons were calculated, can hide a weak charge-density wave. For the sums over the Fermi surface, the phonons and their coupling were interpolated onto a much denser mesh.", "The resistivity that is given without an axis is the inverse of the conductivity's mean over directions, the mean free path is a mean too, and the plasma energy a root mean square.", "In our tests on 20 superconductors, λ in r²SCAN was typically 1.5 times the value inferred from experiment."], "caution": "Some of these results are doubtful; see the notes after them.", "structure": {"cell": {"a": 6.686, "b": 7.436, "c": 3.699}, "sites": [["Ni", "2a", 0, 0, 0], ["Ni", "4e", 0.25, 0.25, 0], ["Ni", "4h", 0.2749, 0, 0.5], ["Ga", "2b", 0.5, 0, 0], ["Ga", "4j", 0, 0.219, 0.5]], "relaxed_in": "r²SCAN", "starting_structure": "a measured one from the Crystallography Open Database"}, "values": {"resistivity_300K_microohm_cm": 14, "resistivity_by_axis_300K_microohm_cm": {"a": 12, "b": 17, "c": 14}, "resistivity_rise_300K_percent_per_K": 0.37, "resistivity_77K_microohm_cm": 2.0, "resistivity_of_8nm_wire_along_best_of_three_axes_300K_microohm_cm": 27, "current_weighted_mean_free_path_300K_nm": 11, "drude_lifetime_300K_fs": 21, "electronic_thermal_conductivity_by_wiedemann_franz_300K_W_per_m_K": 53, "plasma_energy_eV": 4.1, "plasma_energy_by_axis_eV": {"a": 4.5, "b": 3.7, "c": 4.0}, "root_mean_square_fermi_speed_1e6_m_per_s": 0.4, "states_of_both_spins_at_fermi_level_per_eV_per_atom": 0.47, "electron_phonon_coupling_lambda": 0.18, "transport_electron_phonon_coupling": 0.21, "phonon_energy_below_which_half_of_the_transport_coupling_lies_meV": 19, "phonon_energy_below_which_half_of_the_resistivity_at_77K_lies_meV": 16}, "ground_state": {"method": "r²SCAN", "program": "dft", "energy_above_hull_meV_per_atom": 0, "magnetic_order": "none"}, "notes_on_the_results": {"notes": ["In μΩ cm, the resistivity is 1207 times the transport coupling, λ_tr, over the square of the plasma energy in eV, times 0.95 for how fully 300 K excites the phonons, and times 0.98 for the rest: the current favours the states that scatter least, and the bands change within kT of the Fermi level. The rise with temperature and the value at 77 K are by Ziman's formula, which at 77 K lay 10 to 80% above the full Boltzmann equation in our tests.", "The wire is a square one along c, the best of three directions at right angles, whose walls scatter every electron diffusely. Wires in other directions may differ: in our two tests on cubic metals, they gave up to 7% more in NiAl, and about twice as much in ReO₃.", "The mean free path isn't scaled to the converged plasma energy, and its convergence with the mesh for the Fermi surface wasn't checked. With an eighth of the points on the mesh for the Fermi surface, the resistivity comes out 4% higher, and changes by up to 5% along single directions, and the wire's differs by 3%. The full mesh's density of states is within 3% of the converged one. The phonons' own mesh wasn't refined. The phonons were calculated directly at none of the wavevectors that would double the primitive cell, so an instability there could be missed."]}, "run_times": {"this_property": ["r²SCAN single point, 2 runs (8 atoms): 5 s (90 k-points) and 21 s (1,000 k-points) on 4 vCPUs (AMD EPYC).", "r²SCAN relaxation (8 atoms, 448 k-points, 4 steps): 10 s on 16 vCPUs (AMD EPYC).", "r²SCAN DFPT electron–phonon coupling with its ground state, Boltzmann resistivity and Eliashberg equations (8 atoms, 9×9×9 k-mesh, 3×3×3 q-mesh, 22×22×22 fine k- and q-mesh): 2.7 h on 60 vCPUs (Intel Xeon).", "Together these used 164 vCPU-hours."]}}